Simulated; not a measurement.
{"formula": "Fr3LaBr6", "space_group": "P4_2/m", "property": "electric field gradients and quadrupole couplings", "method": {"name": "r²SCAN+rVV10", "program": "dft", "known_error": "In our tests on 74 crystals, 83 quadrupole couplings of various elements lay typically 10% from the measured ones, and within 25% four times in five, though small ones can be far off."}, "notes": ["The gradients are for atoms at rest. Vzz is the tensor's principal value of largest size. A coupling is the size of eQVzz/h, for the isotope's tabulated quadrupole moment Q (Stone, IAEA, INDC(NDS)-0833, 2021). A site's number counts its element's sites in the structure's order.", "We haven't compared a gradient at Fr1 and Fr2 with measurement, so the known error doesn't cover it.", "The values leave out spin–orbit coupling.", "The remaining notes are on the crystal's structure and ground state.", "Nearly all the compounds of Fr from which the hull is built are copies of like elements' compounds, so a missing competing phase is likelier than usual.", "The gap of a halide in r²SCAN+rVV10 is typically 25 to 35% too narrow, by our tests.", "With spin–orbit coupling a gap in r²SCAN+rVV10 is usually too narrow, so it needn't be nearer the real one than the gap without."], "caution": "Some of these results are doubtful; see the notes after them.", "structure": {"cell": {"a": 10.007, "c": 8.196}, "sites": [["Fr", "2a", 0, 0, 0], ["Fr", "4j", 0.4078, 0.2348, 0], ["La", "2c", 0, 0.5, 0], ["Br", "4j", 0.2807, 0.579, 0], ["Br", "8k", 0.0683, 0.3017, 0.2516]], "relaxed_in": "r²SCAN+rVV10", "starting_structure": "a guess, made by putting other elements into another crystal's structure, with its cell estimated from like compounds, by learned potentials and a fit to DFT's volumes"}, "values": {"sites": {"Fr1": {"Vzz_1e21_V_per_m2": 12.3, "asymmetry": 0.65}, "Fr2": {"Vzz_1e21_V_per_m2": 4.24, "asymmetry": 0.91}, "La": {"Vzz_1e21_V_per_m2": -2.87, "asymmetry": 0.4, "isotope": "139La", "quadrupole_coupling_size_MHz": 14.3, "highest_NQR_line_MHz": 3.01}, "Br1": {"Vzz_1e21_V_per_m2": 4.74, "asymmetry": 0.83, "Vzz_axis": "at right angles to c (towards a neighbouring La)", "isotope": "79Br", "quadrupole_coupling_size_MHz": 35.3, "highest_NQR_line_MHz": 19.6}, "Br2": {"Vzz_1e21_V_per_m2": 4.17, "asymmetry": 0.72, "Vzz_axis": "at 18° to its shortest bond (to La)", "isotope": "79Br", "quadrupole_coupling_size_MHz": 31.1, "highest_NQR_line_MHz": 16.9}}}, "ground_state": {"method": "r²SCAN+rVV10", "program": "dft", "energy_above_hull_meV_per_atom": 1, "magnetic_order": "none"}, "notes_on_the_results": {"notes": ["By Löwdin's projections, Br1's p orbital along the axis of Vzz holds 1.80 electrons, and the two across it 1.89 each on average; Br2's p orbital along the axis of Vzz holds 1.81 electrons, and the two across it 1.89 each on average. These counts move charge from anions to cations, so they compare only between sites with like neighbours, and to about 0.03 electron. In our tests an imbalance of under 0.2 electron followed the gradient poorly.", "Where the asymmetry is near 1, Vzz's sign and axis say little."]}, "run_times": {"this_property": ["r²SCAN+rVV10 single point with electric field gradients (20 atoms, 54 k-points): 33 s on 16 vCPUs (Intel Xeon).", "r²SCAN+rVV10 single point (20 atoms, 54 k-points): 39 s on 16 vCPUs (Intel Xeon).", "Together these used 19 vCPU-minutes."]}}